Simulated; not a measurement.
{"formula": "Cs2AuHgCl", "space_group": "P4/nmm", "property": "relaxed structure and formation energy", "method": {"name": "r²SCAN+rVV10", "program": "our DFT code"}, "notes": ["A learned potential took the relaxation's first steps, and DFT finished it. No distortion of lower symmetry was looked for, except any that an order of spins or orbitals brings, so the crystal may be unstable against one.", "The values with spin–orbit coupling rest on a further run, with no atom moved. All the others leave it out. In our tests on six compounds, our DFT code and VASP differed by 0.01 eV per atom on average in the coupling's effect on the formation energy.", "The hull is built from a list of measured and predicted phases of these elements, in the same method. Most of those were relaxed by a learned potential and then loosely by DFT, which in a few left the potential's cell as it was.", "In our tests the cohesive energies of 22 transition metals missed by 0.4 eV per atom on average, and a compound carries its elements' errors in proportion.", "A label such as Cs1 counts that element's sites, in the structure's order.", "The formation energy is relative to bcc Cs, fcc Au, solid Hg and Cl₂ molecules.", "Our list of phases has no other structure of this formula, so none was compared.", "Without spin–orbit coupling, a narrow gap in r²SCAN+rVV10 of a compound of Sb, Te, Hg or Tl can be too wide as well as too narrow.", "With spin–orbit coupling a gap in r²SCAN+rVV10 is usually too narrow, so it needn't be nearer the real one than the gap without."], "caution": "Some of these results are doubtful; see the notes after them.", "values": {"formation_energy_eV_per_atom": -1.068, "energy_above_hull_meV_per_atom": 51, "cohesive_energy_eV_per_atom": 2.55, "band_gap_eV": 0.4, "gap_is_direct": false, "least_direct_gap_eV": 0.83, "density_g_per_cm3": 6.23, "volume_Å3_per_atom": 37.25, "magnetic_order": "none", "formation_energy_with_spin_orbit_eV_per_atom": -1.05, "band_gap_with_spin_orbit_eV": 0.28, "least_direct_gap_with_spin_orbit_eV": 0.78, "dimensions_of_bonding": 3, "is_polar": false, "nearest_neighbours_Å": {"Au–Hg": 3.01, "Cs–Cl": 3.38}, "neighbours": {"Cs1": "1 Cl at 3.38 Å, 4 Au at 3.63 Å and 4 Hg at 3.72 Å", "Cs2": "5 Cl (1 at 3.41 and 4 at 3.48 Å) [CsCl₅ square pyramid]", "Au": "4 Hg at 3.01 Å and 4 Cs at 3.63 Å", "Hg": "4 Au at 3.01 Å, 4 Hg at 3.47 Å and 4 Cs at 3.72 Å [distorted cuboctahedron]", "Cl": "6 Cs (1 at 3.38, 1 at 3.41 and 4 at 3.48 Å) [ClCs₆ octahedron, angles 85 to 95°]"}, "lowest_mixture_of_other_formulas": [{"formula": "CsAuHg", "space_group": "C2/m", "share_of_atoms": 0.6, "formation_energy_eV_per_atom": -0.305, "structure_is_by_analogy": true}, {"formula": "CsCl", "space_group": "Pm-3m", "share_of_atoms": 0.4, "formation_energy_eV_per_atom": -2.341, "structure_is_from": "the Materials Project"}], "energy_above_that_mixture_meV_per_atom": 51}, "structure": {"origin_choice": 2, "cell": {"a": 4.909, "c": 15.456}, "sites": [["Cs", "2c", 0.25, 0.25, 0.1807], ["Cs", "2c", 0.25, 0.25, 0.6201], ["Au", "2c", 0.25, 0.25, 0.8869], ["Hg", "2a", 0.75, 0.25, 0], ["Cl", "2c", 0.25, 0.25, 0.3992]], "relaxed_in": "r²SCAN+rVV10", "before_relaxation": {"source": "a calculated one from the Alexandria database", "space_group": "P4/nmm", "origin_choice": 2, "cell": {"a": 5.048, "c": 15.908}, "sites": [["Cs", "2c", 0.25, 0.25, 0.1794], ["Cs", "2c", 0.25, 0.25, 0.6148], ["Au", "2c", 0.25, 0.25, 0.8813], ["Hg", "2a", 0.75, 0.25, 0], ["Cl", "2c", 0.25, 0.25, 0.3965]]}}, "notes_on_the_results": {"notes": ["With a gap as narrow as this crystal's, r²SCAN+rVV10 can put the wrong valley lowest, as it does in Ge.", "No moments survive from a start with parallel spins.", "The band gap is indirect, from Z to a point near k = (0.24, 0.24, 0.5). The least direct gap lies at a point near k = (0.21, 0.21, 0.49). Here k is in the reciprocal axes of the conventional cell."], "on_the_method": {"known_error": "On compounds with a large volume per atom in our tests, it missed measured formation enthalpies by 0.06 eV per atom and volumes by 1.7% on average. Its competing phases and elements may have used any of our builds. Put on one zero, their energies agreed within 0.13 meV per atom in nine of ten, but about one magnetic run in fifty ended in another state."}}, "run_times": {"relaxation_and_ground_state": ["The learned potential PET-MAD, first guess at the structure, which DFT may not use (10 atoms): 10 s on 4 vCPUs (AMD EPYC).", "Our DFT code, r²SCAN+rVV10 single point, 3 runs (10 atoms): from 8 s (32 k-points) to 18 s (128 k-points) on 4 vCPUs (Intel Xeon), summing to 41 s.", "Our DFT code, r²SCAN+rVV10 relaxation (10 atoms, 50 k-points, 6 steps): 31 s on 4 vCPUs (Intel Xeon).", "Our DFT code, r²SCAN+rVV10 relaxation (10 atoms, 128 k-points, 2 steps): 13 s on 16 vCPUs (Intel Xeon).", "Our DFT code, r²SCAN+rVV10 single point with band energies (10 atoms, 64 k-points, bands at 62 k-points): 20 s on 16 vCPUs (Intel Xeon).", "Our DFT code, r²SCAN+rVV10 single point with band energies, 2 runs (10 atoms, 64 k-points): 17 s (bands at 12 k-points) and 22 s (bands at 27 k-points) on 4 vCPUs (Intel Xeon).", "Our DFT code, r²SCAN+rVV10+SOC single point with band energies, 2 runs (10 atoms, 32 k-points): 15 s (bands at 13 k-points) and 17 s (with a search for the band edges over many further k-points) on 16 vCPUs (Intel Xeon).", "Together these used 25 vCPU-minutes."]}}